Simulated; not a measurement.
{"formula": "HfPd4Zn3", "space_group": "Pmma", "property": "orbital make-up of the electronic states", "method": {"name": "r²SCAN, with Löwdin's projections of the states", "program": "our DFT code", "known_error": "In our tests on 61 crystals, our DFT code and VASP agreed within 0.05 eV on a centre and 1 point on a share nine times in ten, but another choice of orbitals often changes a share by 10 to 60% of itself, and typically moves a centre by 0.1 eV, or by 0.3 for an early metal's d and 0.7 for a metal's p."}, "notes": ["Our DFT code projects the states on free atoms' orbitals, made orthogonal by Löwdin's method, and our own script averages over energy, so counts and shares are approximate.", "A shell's centre is the mean energy of the middle 80% of its filled states, over all its element's atoms, and its marks are the means around their 10% and 90% points. Its count includes its share of the bonds, so a formally empty shell has one too.", "In our tests against measurement (in arXiv:1505.05245 and arXiv:2007.11150), r²SCAN put the d states of Zn and Cd 1.6 to 3.2 eV too high.", "Energies are from the Fermi level, and states are counted down to −12 eV, or −17 for Hf 5d and Zn 3d. A shell may have gaps between its marks, so its centre is a mean and needn't be a level. Weight in a distant band can pull a mark far out, and the centre too.", "Densities of states are of both spins, and are converged to about 5%, except beside narrow peaks and in dips. Those at the Fermi level are averaged over about 0.1 eV, so beside a steep edge they take in its tail.", "These states are calculated without spin–orbit coupling, which would split Hf 5d."], "caution": "Some of these results are doubtful; see the notes after them.", "values": {"filled_shells": {"Hf 5d": {"electrons_per_atom": 3.1, "centre_eV": -3.22, "lower_mark_eV": -6.2, "upper_mark_eV": -0.4}, "Pd 4d": {"electrons_per_atom": 9.4, "centre_eV": -3.62, "lower_mark_eV": -5.4, "upper_mark_eV": -2.2}, "Zn 3d": {"electrons_per_atom": 10.0, "centre_eV": -7.51, "lower_mark_eV": -7.8, "upper_mark_eV": -6.8}}, "states_at_the_fermi_level_per_eV_per_atom": 0.28, "mean_states_per_eV_per_atom_in_ranges_from_the_fermi_level": {"−1.5 to 0 eV": 0.33, "−0.3 to 0 eV": 0.33, "0 to 0.3 eV": 0.3, "0 to 1.5 eV": 0.39}, "shares_at_the_fermi_level_percent": {"Hf 5d": 30, "Pd 4d": 24, "Zn 3d": 1, "the rest": 45}, "states_at_the_fermi_level_per_eV_per_atom_of_its_element": {"Hf 5d": 0.68, "Pd 4d": 0.14, "Zn 3d": 0.006}}, "structure": {"cell": {"a": 9.007, "b": 5.808, "c": 4.582}, "sites": [["Hf", "2a", 0, 0, 0], ["Pd", "4h", 0, 0.2586, 0.5], ["Pd", "4k", 0.25, 0.2604, 0.084], ["Zn", "2b", 0, 0.5, 0], ["Zn", "2e", 0.25, 0, 0.5675], ["Zn", "2f", 0.25, 0.5, 0.5825]], "relaxed_in": "r²SCAN", "starting_structure": "a calculated one from the Alexandria database"}, "ground_state": {"method": "r²SCAN", "program": "our DFT code", "energy_above_hull_meV_per_atom": 20, "magnetic_order": "none"}, "notes_on_the_results": {"notes": ["Within 1.5 eV of the Fermi level the density of states, per eV and atom and averaged over about 0.1 eV, is highest (0.56) at +0.95 eV. Within 1.5 eV of the Fermi level it is lowest (0.20) at −1.35 eV.", "The rest of the states lies in shells that aren't named, such as most elements' outer s, or in no orbital, as between the atoms. At the Fermi level it is so large that the named shells are a poor description. Most metals' empty p shells aren't projected on, so their neighbours' counts and shares take in part of that weight."]}, "run_times": {"this_property": ["Our DFT code, r²SCAN single point with density of states (16 atoms, 192 k-points, 1,344-point k-mesh for the density of states): 2.8 min on 16 vCPUs (Intel Xeon)."]}}